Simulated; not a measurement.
{"material": "amorphous Lu₀.₇Si₀.₃O₁.₆₅ on GaN", "family": "amorphous insulators on GaN and silicon carbide", "design": {"channel": "GaN", "host": "Lu", "guest": "Si", "share": 0.3, "nitrogen": 0}, "what": "band alignment of amorphous Lu₀.₇Si₀.₃O₁.₆₅ on GaN(0001)", "method": "The line-up is the mean of 10 stacks in r²SCAN, and the insulator's edges are the median of 6 vibrating cells in dielectric-dependent PBE0. All were quenched with the learned potential PET-MAD. The channel's edges are HSE06's, with spin–orbit coupling. The code is our DFT code, but for the channel's lattice and spin–orbit shift and the permittivity, which are VASP's. The interfaces are abrupt, with no interlayer. A stack has a gap if r²SCAN gives it over 0.3 eV at its one k-point. The others are averaged in, and the barriers are unsound if they are the majority. The optical permittivity is from r²SCAN in VASP.", "check_against_measurements": {"summary": "Barriers for holes were compared with 18 photoemission values from three groups, mostly of simple oxides on GaN. A change of insulator within one group's values was 0.63 eV off, against 1.03 eV for predicting no change, but among the metal oxides alone it was hardly better than predicting no change. Barriers for electrons failed the same check (1.6 eV off, no better than no change), and oxynitrides, the interface's own dipole and the other properties are unchecked.", "properties": {"barrier for holes": {"bar": "missed, with an error in a change of 0.63 eV, where 0.5 was allowed and predicting no change gives 1.03", "least_change_taken_as_resolved": "0.65 eV"}}, "failed": {"barrier for electrons": "an error in a change of 1.63 eV, against a bar of 0.50 and 1.60 for predicting no change"}}, "known_limit": "Against 12 measured cases on GaN and SiC, ten of this method's conduction edges were within about 0.8 eV, as often high as low. MgO's was about 3 eV too low, and that of an oxide of Al and Ti 1.5 eV too high. So a change in the barrier for electrons between insulators was no better than predicting none.", "caveats": ["By our own rule, a cell is partly crystallised if its cations' strongest Bragg peak is over half a perfect crystal's. Glassy ones have 0.15 to 0.4 of it, and some lie between.", "The hybrid's gaps of these glasses can miss those of real films by about 2 eV either way. Silica's is 9.9 eV against a measured 8.9 (Afanas'ev and Stesmans, 2000), and MgO's barriers on GaN are 2.3 eV for holes and 0.1 for electrons, against a measured 1.2 and 2.8 (Supardan and colleagues, 2019)."], "percent_of_stacks_with_a_gap": 100.0, "channel_gap_ev": 3.154, "values": {"electron_barrier_ev": 2.347, "hole_barrier_ev": 1.089, "insulator_gap_ev": 6.59, "density_g_cm3": 7.201, "optical_permittivity": 3.179}, "standard_errors_of_sampling": {"electron_barrier_ev": 0.159, "hole_barrier_ev": 0.154, "insulator_gap_ev": 0.098, "density_g_cm3": 0.074, "optical_permittivity": 0.028}, "partly_crystallised_but_counted_with_the_rest": {"stacks": "0 of 10", "cells_of_the_glass": "0 of 6"}, "definitions": "The barrier for holes is the channel's valence edge less the insulator's, and that for electrons is the insulator's conduction edge less the channel's. By our own rule, the glass's valence edge passes over one filled level for every 20 anions, which in oxides usually puts it 0.2 to 0.7 eV under the highest, and with nitrogen can put it further. Its conduction edge passes over up to as many empty levels that are spread over fewer than ten atoms.", "run_times": ["r²SCAN and HSE06 on the channel's crystal in our DFT code (4 atoms): 11 s on 16 vCPUs (Intel Xeon).", "melt, quench and vibrations of the glass with PET-MAD, 6 runs (106 atoms): 915 to 2,769 s each on 4 vCPUs (AMD EPYC, Intel Xeon).", "r²SCAN relaxation of the glass in our DFT code, 6 runs (106 atoms): 252 to 762 s each on 16 vCPUs (AMD EPYC, Intel Xeon).", "levels of the glass in our DFT code, once with HSE06 and twice with dielectric-dependent PBE0, 6 runs (106 atoms): 599 to 794 s each on 16 vCPUs (Intel Xeon).", "melt and quench of the insulator on the channel with PET-MAD, 10 runs (283 atoms): 1,210 to 1,611 s each on 16 vCPUs (AMD EPYC).", "r²SCAN relaxation of the stack in our DFT code, 10 runs (373 atoms): 487 to 1,482 s each on 16 vCPUs (AMD EPYC, Intel Xeon)."]}